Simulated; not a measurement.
{"series": "Mo in the voids of amorphous diborides", "what_changes": "the metal", "about": "These values are gathered from the members' own records, and the series may have further members that aren't given here. A pair of members is compared in the methods that have both. The methods disagree on it if two put it in opposite orders, each by more than any stated margin, and it's otherwise too close to tell if one is within that margin. Signs are counted likewise. A percentage is null where the mean size is within the margin. Agreement between methods doesn't show that they're right.", "quantities": [{"quantity": "the mean solution energy of an extra atom that was put into a void, against its element, in eV", "methods_and_checks": ["Plane-wave PAW DFT, on paths that a learned potential proposed, in cells of 100 to 120 atoms that learned potentials quenched. The other methods are single points on them, and PBEsol's and RPBE's are scaled to their own volumes. This missed its check. It rests on three loose measurements of Cu's activation energy, with a mark of 25% on average. The last probably includes the energy of solution, and our mean top over the element is 58% under it. We found no value that we could use for amorphous Ta–N, Ta–Si–N, Ti–Si–N, W–N or a carbide. In 32 scored cases in metallic glasses the same barrier was on average 53% off, and too low in all. So these single hops' barriers and rates shouldn't be taken for those of long-range diffusion. No solution energy was checked. Sites differ, so in nitrides and carbides a case's mean solution energy has a standard error of about 0.24 eV (34% of its typical size), and its mean barrier one of 0.23 eV (18%). In other hosts those are 0.16 eV (26%) and 0.18 eV (16%)."], "members": [{"member": "amorphous TiB₂"}, {"member": "amorphous ZrB₂", "note": "In 3 of 6 places it took a host atom's site. Its record has doubts on 1 of 6 places.", "PBEsol": 0.15, "RPBE": 0.27}, {"member": "amorphous TaB₂", "note": "In 2 of 6 places it took a host atom's site. Its record has doubts on 2 of 6 places.", "PBEsol": -0.15, "RPBE": 0.09}]}, {"quantity": "the mean barrier of the lowest single hop that was found from where it came to rest, in eV", "methods_and_checks": ["Plane-wave PAW DFT, on paths that a learned potential proposed, in cells of 100 to 120 atoms that learned potentials quenched. The other methods are single points on them, and PBEsol's and RPBE's are scaled to their own volumes. This missed its check. It rests on three loose measurements of Cu's activation energy, with a mark of 25% on average. The last probably includes the energy of solution, and our mean top over the element is 58% under it. We found no value that we could use for amorphous Ta–N, Ta–Si–N, Ti–Si–N, W–N or a carbide. In 32 scored cases in metallic glasses the same barrier was on average 53% off, and too low in all. So these single hops' barriers and rates shouldn't be taken for those of long-range diffusion. No solution energy was checked. Sites differ, so in nitrides and carbides a case's mean solution energy has a standard error of about 0.24 eV (34% of its typical size), and its mean barrier one of 0.23 eV (18%). In other hosts those are 0.16 eV (26%) and 0.18 eV (16%)."], "members": [{"member": "amorphous TiB₂", "note": "In 3 of 6 places it took a host atom's site. Its record has doubts on 3 of 6 places.", "r²SCAN": 2.26, "PBEsol": 2.26, "RPBE": 2.12}, {"member": "amorphous ZrB₂", "note": "In 3 of 6 places it took a host atom's site. Its record has doubts on 1 of 6 places.", "r²SCAN": 2.59, "PBEsol": 2.76, "RPBE": 2.51}, {"member": "amorphous TaB₂", "note": "In 2 of 6 places it took a host atom's site. Its record has doubts on 2 of 6 places.", "r²SCAN": 2.74, "PBEsol": 2.76, "RPBE": 2.6}], "agreement": {"margin": 0.05, "all methods": {"on_each_member's_sign": {"agree": 3, "disagree": 0}, "on_each_pair's_order": {"agree": 2, "disagree": 0, "too_close_to_tell": 1}}, "PBEsol against r²SCAN": {"on_each_member's_sign": {"agree": 3, "disagree": 0}, "on_each_pair's_order": {"agree": 2, "disagree": 0, "too_close_to_tell": 1}, "mean_difference": 0.0633, "mean_absolute_difference_as_percent_of_the_mean_size": 2.5, "mean_absolute_difference_in_changes_between_members_as_percent_of_their_mean_size": 35.4}, "RPBE against r²SCAN": {"on_each_member's_sign": {"agree": 3, "disagree": 0}, "on_each_pair's_order": {"agree": 3, "disagree": 0}, "mean_difference": -0.12, "mean_absolute_difference_as_percent_of_the_mean_size": 4.7, "mean_absolute_difference_in_changes_between_members_as_percent_of_their_mean_size": 12.5}}}, {"quantity": "the mean energy at that hop's top, against the guest's element, in eV", "methods_and_checks": ["Plane-wave PAW DFT, on paths that a learned potential proposed, in cells of 100 to 120 atoms that learned potentials quenched. The other methods are single points on them, and PBEsol's and RPBE's are scaled to their own volumes. This missed its check. It rests on three loose measurements of Cu's activation energy, with a mark of 25% on average. The last probably includes the energy of solution, and our mean top over the element is 58% under it. We found no value that we could use for amorphous Ta–N, Ta–Si–N, Ti–Si–N, W–N or a carbide. In 32 scored cases in metallic glasses the same barrier was on average 53% off, and too low in all. So these single hops' barriers and rates shouldn't be taken for those of long-range diffusion. No solution energy was checked. Sites differ, so in nitrides and carbides a case's mean solution energy has a standard error of about 0.24 eV (34% of its typical size), and its mean barrier one of 0.23 eV (18%). In other hosts those are 0.16 eV (26%) and 0.18 eV (16%)."], "members": [{"member": "amorphous TiB₂"}, {"member": "amorphous ZrB₂", "note": "In 3 of 6 places it took a host atom's site. Its record has doubts on 1 of 6 places.", "r²SCAN": 2.93, "PBEsol": 2.91, "RPBE": 2.78}, {"member": "amorphous TaB₂", "note": "In 2 of 6 places it took a host atom's site. Its record has doubts on 2 of 6 places.", "r²SCAN": 2.93, "PBEsol": 2.61, "RPBE": 2.68}]}]}